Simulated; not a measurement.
{"formula": "Y6Si2SbSe3", "space_group": "C2/m", "property": "relaxed structure and formation energy", "method": {"name": "r²SCAN+rVV10", "program": "dft"}, "notes": ["A learned potential took the relaxation's first steps, and DFT finished it. No distortion of lower symmetry was looked for, except any that an order of spins or orbitals brings, so the crystal may be unstable against one.", "The values with spin–orbit coupling rest on a further run, with no atom moved. All the others leave it out.", "The hull is built from a list of measured and predicted phases of these elements, in the same method. Most of those were relaxed by a learned potential and then loosely by DFT, which in a few left the potential's cell as it was.", "In our tests the cohesive energies of 22 transition metals missed by 0.4 eV per atom on average, and a compound carries its elements' errors in proportion.", "The states at the Fermi level are averaged over about 0.1 eV.", "A label such as Y1 counts that element's sites, in the structure's order.", "The formation energy is relative to hcp Y (ferromagnetic in r²SCAN+rVV10, unlike the real metal; the moments lower that metal by about 40 meV per Y atom), diamond Si, rhombohedral Sb and trigonal Se.", "Our list of phases has no other structure of this formula, so none was compared."], "values": {"formation_energy_eV_per_atom": -1.612, "energy_above_hull_meV_per_atom": 30, "cohesive_energy_eV_per_atom": 5.5, "band_gap_eV": 0.0, "states_at_fermi_level_per_eV_per_atom": 0.18, "unenhanced_sommerfeld_coefficient_mJ_per_K2_per_mol_of_atoms": 0.43, "density_g_per_cm3": 5.17, "volume_Å3_per_atom": 25.37, "magnetic_order": "none", "formation_energy_with_spin_orbit_eV_per_atom": -1.612, "band_gap_with_spin_orbit_eV": 0.0, "states_at_fermi_level_with_spin_orbit_per_eV_per_atom": 0.18, "dimensions_of_bonding": 3, "is_polar": false, "nearest_neighbours_Å": {"Y–Si": 2.83, "Y–Se": 2.9, "Y–Sb": 2.98}, "neighbours": {"Y1": "2 Si at 2.86 Å, 3 Se (1 at 2.92 and 2 at 3.02 Å) and 1 Sb at 3.01 Å", "Y2": "3 Si (1 at 2.86 and 2 at 2.88 Å) and 3 Se (2 at 3.01 and 1 at 3.02 Å)", "Y3": "1 Si at 2.83 Å, 3 Se (2 at 2.90 and 1 at 3.02 Å) and 2 Sb at 2.98 Å", "Si": "6 Y (1 at 2.83, 3 at 2.86 and 2 at 2.88 Å) [octahedron]", "Sb": "6 Y (4 at 2.98 and 2 at 3.01 Å) [octahedron, angles 86 to 94°]", "Se1": "6 Y (4 at 2.90 and 2 at 3.02 Å) [SeY₆ octahedron, angles 87 to 93°]", "Se2": "6 Y (1 at 2.92, 2 at 3.01 and 3 at 3.02 Å) [SeY₆ octahedron, angles 86 to 93°]"}, "shortest_distances_of_other_pairs_Å": {"Y–Y": 3.96}, "lowest_mixture_of_other_formulas": [{"formula": "Y3SiSe2", "space_group": "Immm", "share_of_atoms": 0.75, "formation_energy_eV_per_atom": -1.775, "structure_is_by_analogy": true}, {"formula": "YSb", "space_group": "Fm-3m", "share_of_atoms": 0.167, "formation_energy_eV_per_atom": -1.405, "structure_is_from": "the Materials Project"}, {"formula": "YSi", "space_group": "Cmcm", "share_of_atoms": 0.083, "formation_energy_eV_per_atom": -0.925, "structure_is_from": "the Materials Project"}], "energy_above_that_mixture_meV_per_atom": 30}, "structure": {"cell": {"a": 18.11, "b": 4.145, "c": 8.327, "beta": 103.09}, "sites": [["Y", "4i", 0.1706, 0, 0.1003], ["Y", "4i", 0.1711, 0, 0.5762], ["Y", "4i", 0.4934, 0, 0.74], ["Si", "4i", 0.3329, 0, 0.665], ["Sb", "2a", 0, 0, 0], ["Se", "2c", 0, 0, 0.5], ["Se", "4i", 0.3357, 0, 0.166]], "relaxed_in": "r²SCAN+rVV10", "before_relaxation": {"source": "a calculated one from the Alexandria database", "space_group": "C2/m", "cell": {"a": 18.167, "b": 4.162, "c": 8.377, "beta": 103.11}, "sites": [["Y", "4i", 0.1708, 0, 0.1014], ["Y", "4i", 0.171, 0, 0.5757], ["Y", "4i", 0.4934, 0, 0.7394], ["Si", "4i", 0.3327, 0, 0.6646], ["Sb", "2a", 0, 0, 0], ["Se", "2c", 0, 0, 0.5], ["Se", "4i", 0.3357, 0, 0.166]]}}, "notes_on_the_results": {"notes": ["Through its 3 Se, each Y shares edges with 3 Y, and corners with 9 Y (Y–Se–Y 86 to 180°). That count leaves out Si and Sb.", "No lower state came from starting with parallel spins."], "on_the_method": {"known_error": "On compounds with a large volume per atom in our tests, it missed measured formation enthalpies by 0.06 eV per atom and volumes by 1.7% on average. Its competing phases and elements may have used any of our builds. Put on one zero, their energies agreed within 0.13 meV per atom in nine of ten, but about one magnetic run in fifty ended in another state."}}, "run_times": {"relaxation_and_ground_state": ["The learned potential PET-MAD, first guess at the structure, which DFT may not use (12 atoms): 10 s on 4 vCPUs (Intel Xeon).", "r²SCAN+rVV10 single point (12 atoms, 36 k-points, spin-polarised): 18 s on 4 vCPUs (AMD EPYC).", "r²SCAN+rVV10 single point, 4 runs (12 atoms): from 7 s (120 k-points, light settings) to 12 s (120 k-points, spin-polarised, light settings) on 16 vCPUs (AMD EPYC), summing to 39 s.", "r²SCAN+rVV10 relaxation (12 atoms, 135 k-points, 5 steps): 13 s on 16 vCPUs (AMD EPYC).", "r²SCAN+rVV10 single point with band energies (12 atoms, 160 k-points, bands at 225 k-points): 20 s on 16 vCPUs (AMD EPYC).", "r²SCAN+rVV10 single point with density of states (12 atoms, 80 k-points, 640-point k-mesh for the density of states): 18 s on 16 vCPUs (AMD EPYC).", "r²SCAN+rVV10+SOC single point with density of states (12 atoms, 80 k-points, 640-point k-mesh for the density of states): 52 s on 16 vCPUs (AMD EPYC).", "Together these used 40 vCPU-minutes."]}}